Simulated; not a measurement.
{"formula": "RhPd2AuIn4", "space_group": "R-3m", "property": "relaxed structure and formation energy", "method": {"name": "r²SCAN", "program": "dft", "known_error": "On alloys and other crystals with few anions or none in our tests, it missed measured formation enthalpies by 0.05 eV per atom and volumes by 1.5% on average. Its competing phases and elements may have used any of our builds. Put on one zero, their energies agreed within 0.13 meV per atom in nine of ten, but about one magnetic run in fifty ended in another state."}, "notes": ["A learned potential took the relaxation's first steps, and DFT finished it. No distortion of lower symmetry was looked for, except any that an order of spins or orbitals brings, so the crystal may be unstable against one.", "The values with spin–orbit coupling rest on a further run, with no atom moved. All the others leave it out.", "The hull is built from a list of measured and predicted phases of these elements, in the same method. Most of those were relaxed by a learned potential and then loosely by DFT, which in a few left the potential's cell as it was.", "In our tests the cohesive energies of 22 transition metals missed by 0.4 eV per atom on average, and a compound carries its elements' errors in proportion.", "The states at the Fermi level are averaged over about 0.1 eV.", "A label such as In1 counts that element's sites, in the structure's order.", "Our list of phases has no other structure of this formula, so none was compared."], "values": {"formation_energy_eV_per_atom": -0.429, "energy_above_hull_meV_per_atom": 58, "cohesive_energy_eV_per_atom": 3.76, "band_gap_eV": 0.0, "states_at_fermi_level_per_eV_per_atom": 0.43, "unenhanced_sommerfeld_coefficient_mJ_per_K2_per_mol_of_atoms": 1.02, "density_g_per_cm3": 11.36, "volume_Å3_per_atom": 17.76, "magnetic_order": "none", "formation_energy_with_spin_orbit_eV_per_atom": -0.428, "band_gap_with_spin_orbit_eV": 0.0, "states_at_fermi_level_with_spin_orbit_per_eV_per_atom": 0.43, "dimensions_of_bonding": 3, "is_polar": false, "nearest_neighbours_Å": {"Pd–In": 2.77, "Rh–In": 2.79, "Au–In": 2.87}, "neighbours": {"Rh": "8 In (2 at 2.79 and 6 at 2.81 Å) and 6 Pd at 3.27 Å", "Pd": "8 In at 2.77 to 3.00 Å, 3 Rh at 3.27 Å and 3 Au at 3.31 Å", "Au": "8 In (6 at 2.87 and 2 at 2.96 Å) and 6 Pd at 3.31 Å", "In1": "1 Rh at 2.79 Å, 4 Pd (3 at 2.82 and 1 at 3.00 Å), 3 Au at 2.87 Å and 3 In at 3.28 Å", "In2": "4 Pd (1 at 2.77 and 3 at 2.85 Å), 3 Rh at 2.81 Å, 1 Au at 2.96 Å and 6 In (3 at 3.20 and 3 at 3.28 Å)"}, "lowest_mixture_of_other_formulas": [{"formula": "Pd2In3", "space_group": "P-3m1", "share_of_atoms": 0.375, "formation_energy_eV_per_atom": -0.556, "structure_is_from": "the Materials Project"}, {"formula": "Rh5In6", "space_group": "P-3m1", "share_of_atoms": 0.275, "formation_energy_eV_per_atom": -0.512, "structure_is_from": "our own calculations"}, {"formula": "Pd2AuIn", "space_group": "P4/mmm", "share_of_atoms": 0.2, "formation_energy_eV_per_atom": -0.478, "structure_is_from": "OQMD"}, {"formula": "AuIn", "space_group": "Cmcm", "share_of_atoms": 0.15, "formation_energy_eV_per_atom": -0.28, "structure_is_from": "our own calculations"}], "energy_above_that_mixture_meV_per_atom": 58}, "structure": {"cell": {"a": 4.622, "c": 23.036}, "sites": [["Rh", "3a", 0, 0, 0], ["Pd", "6c", 0, 0, 0.2514], ["Au", "3b", 0, 0, 0.5], ["In", "6c", 0, 0, 0.1213], ["In", "6c", 0, 0, 0.3715]], "relaxed_in": "r²SCAN", "before_relaxation": {"source": "a calculated one from the Alexandria database", "space_group": "R-3m", "cell": {"a": 4.661, "c": 23.392}, "sites": [["Rh", "3a", 0, 0, 0], ["Pd", "6c", 0, 0, 0.2526], ["Au", "3b", 0, 0, 0.5], ["In", "6c", 0, 0, 0.1214], ["In", "6c", 0, 0, 0.3721]]}}, "notes_on_the_results": {"notes": ["The formation energy is relative to fcc Rh, fcc Pd (ferromagnetic in r²SCAN, unlike the real metal; the moments lower that metal by about 10 meV per Pd atom), fcc Au and tetragonal In.", "No lower state came from starting with parallel or opposed spins."]}, "run_times": {"relaxation_and_ground_state": ["The learned potential PET-MAD, first guess at the structure, which DFT may not use (8 atoms): 12 s on 4 vCPUs (AMD EPYC).", "r²SCAN single point, 7 runs: from 13 s (8 atoms, 256 k-points, light settings) to 37 s (16 atoms, 128 k-points, spin-polarised, light settings) on 4 vCPUs (Intel Xeon), summing to 2.6 min.", "r²SCAN single point, 2 runs (16 atoms, 128 k-points, spin-polarised, light settings): 8 to 10 s each on 16 vCPUs (AMD EPYC).", "r²SCAN relaxation (8 atoms, 256 k-points, 4 steps): 22 s on 4 vCPUs (Intel Xeon).", "r²SCAN relaxation (8 atoms, 784 k-points, 4 steps): 9 s on 16 vCPUs (AMD EPYC).", "r²SCAN single point with band energies (8 atoms, 392 k-points, bands at 154 k-points): 8 s on 16 vCPUs (AMD EPYC).", "r²SCAN single point with density of states (8 atoms, 196 k-points, 1,568-point k-mesh for the density of states): 35 s on 4 vCPUs (Intel Xeon).", "r²SCAN+SOC single point with density of states (8 atoms, 196 k-points, 1,568-point k-mesh for the density of states): 32 s on 16 vCPUs (Intel Xeon).", "Together these used 33 vCPU-minutes."]}}